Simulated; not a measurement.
{"formula": "TiCr6P4", "space_group": "P-6m2", "property": "altermagnetism and spin splitting", "method": {"name": "r²SCAN", "program": "dft", "known_error": "Its classing of a given order agreed with a second analysis for all 137 antiferromagnets in our tests, so it is as sure as the calculated order and structure."}, "notes": ["The remaining notes are on the crystal's structure and ground state.", "r²SCAN puts the magnetic metals Cr, Fe and Co too low in energy beside many of their compounds, so one that has been made can seem unstable, most of all where that element is among its competing phases.", "r²SCAN can give a metal moments that are too large, or that the real one lacks, and can choose the wrong order."], "caution": "The crystal's structure or ground state is in some doubt; see the notes after the results.", "structure": {"cell": {"a": 7.079, "c": 3.208}, "sites": [["Ti", "1a", 0, 0, 0], ["Cr", "3j", 0.5389, 0.4611, 0], ["Cr", "3k", 0.1984, 0.8016, 0.5], ["P", "1c", "1/3", "2/3", 0], ["P", "3k", 0.8278, 0.1722, 0.5]], "relaxed_in": "r²SCAN", "starting_structure": "a calculated one, made by putting other elements into a structure from the Materials Project or the Crystallography Open Database and relaxing it with the learned potential PET-OMat"}, "values": {"is_altermagnet": false, "largest_spin_moment_within_a_sphere_μB": 2.43}, "ground_state": {"method": "r²SCAN", "program": "dft", "energy_above_hull_meV_per_atom": 51, "magnetic_order": "antiferromagnetic"}, "notes_on_the_results": {"notes": ["In the calculated order, spins are opposed in 2/3 of the Cr1–Cr1 pairs at 2.71 Å and in half of the Cr1–Cr2 pairs at 2.74 Å. An element's sites are numbered as they come in the structure. The real crystal's pattern can be another.", "It isn't an altermagnet, since a translation takes one spin's atoms to the other's, which makes the two spins' bands the same at every k-point. None of the orders that were searched is one.", "The remaining notes are on the crystal's structure and ground state.", "In its magnetic order, a distortion strains the crystal by up to 0.4% and shifts atoms by up to 0.10 Å, which is averaged out in the structure that is given."]}}